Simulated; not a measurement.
{"material": "amorphous Sc₀.₈B₀.₂O₁.₅ on 4H-SiC", "family": "amorphous insulators on GaN and silicon carbide", "design": {"channel": "4H-SiC", "host": "Sc", "guest": "B", "share": 0.2, "nitrogen": 0}, "what": "one periodic stack of amorphous Sc₀.₈B₀.₂O₁.₅ and 4H-SiC(0001), with two interfaces", "formula": "Sc32B8C120H24O72Si120", "method": "Quenched from the melt with the learned potential PET-MAD, and partly relaxed in r²SCAN with the channel's inner planes held. The barriers use this stack's line-up, HSE06 edges for the channel, and dielectric-dependent PBE0 edges for the vibrating glass. The channel is two mirrored halves, whose backs are capped with hydrogen and face each other across a gap.", "check_against_measurements": {"summary": "Barriers for holes were compared with 18 photoemission values from three groups, mostly of simple oxides on GaN. A change of insulator within one group's values was 0.63 eV off, against 1.03 eV for predicting no change, but among the metal oxides alone it was hardly better than predicting no change. Barriers for electrons failed the same check (1.6 eV off, no better than no change), and oxynitrides, the interface's own dipole and the other properties are unchecked.", "properties": {"barrier for holes": {"bar": "missed, with an error in a change of 0.63 eV, where 0.5 was allowed and predicting no change gives 1.03", "least_change_taken_as_resolved": "0.65 eV"}}, "failed": {"barrier for electrons": "an error in a change of 1.63 eV, against a bar of 0.50 and 1.60 for predicting no change"}}, "known_limit": "Against 12 measured cases on GaN and SiC, ten of this method's conduction edges were within about 0.8 eV, as often high as low. MgO's was about 3 eV too low, and that of an oxide of Al and Ti 1.5 eV too high. So a change in the barrier for electrons between insulators was no better than predicting none.", "caveats": ["By our own rule, a cell is partly crystallised if its cations' strongest Bragg peak is over half a perfect crystal's. Glassy ones have 0.15 to 0.4 of it, and some lie between.", "The hybrid's gaps of these glasses can miss those of real films by about 2 eV either way. Silica's is 9.9 eV against a measured 8.9 (Afanas'ev and Stesmans, 2000), and MgO's barriers on GaN are 2.3 eV for holes and 0.1 for electrons, against a measured 1.2 and 2.8 (Supardan and colleagues, 2019)."], "quench_ps": 13.8, "partly_crystallised": false, "strongest_bragg_peak_of_the_cations": 0.379, "barriers_ev": {"electrons": 0.917, "holes": 2.376}, "r2scan_gap_at_one_k_point_ev": 2.795, "largest_force_left_ev_angstrom": 0.064, "structure_from_learned_potential": {"lattice_angstrom": [[9.228, 5.328, 0.0], [-9.228, 5.328, 0.0], [0.0, 0.0, 43.773]], "sites_fractional": [["Si", 0.9988, 0.4973, 0.6248], ["Si", 0.1683, 0.8358, 0.6261], ["Si", 0.0023, 0.0047, 0.6251], ["Si", 0.1718, 0.3341, 0.6264], ["Si", 0.3334, 0.6681, 0.627], ["Si", 0.3301, 0.1678, 0.6248], ["Si", 0.5005, 0.5011, 0.6269], ["Si", 0.6667, 0.8337, 0.6272], ["Si", 0.5016, 0.0082, 0.6274], ["Si", 0.6631, 0.331, 0.6264], ["Si", 0.837, 0.6695, 0.6259], ["Si", 0.8397, 0.1747, 0.6257], ["C", 0.1649, 0.6666, 0.6124], ["C", 0.3342, 0.0016, 0.6117], ["C", 0.1664, 0.1681, 0.6103], ["C", 0.3354, 0.5023, 0.6119], ["C", 0.5009, 0.8385, 0.6134], ["C", 0.4998, 0.3345, 0.6118], ["C", 0.6681, 0.6677, 0.6122], ["C", 0.8331, 0.0032, 0.6126], ["C", 0.6699, 0.1692, 0.612], ["C", 0.8317, 0.4988, 0.6125], ["C", 0.0022, 0.8366, 0.6114], ["C", 0.0051, 0.3361, 0.6111], ["Si", 0.1664, 0.6665, 0.5688], ["Si", 0.3334, 1.0, 0.5686], ["Si", 0.1666, 0.1669, 0.568], ["Si", 0.3337, 0.5003, 0.5689], ["Si", 0.5003, 0.8346, 0.5694], ["Si", 0.5, 0.3338, 0.5686], ["Si", 0.6666, 0.6667, 0.5689], ["Si", 0.8329, 0.0005, 0.5688], ["Si", 0.667, 0.1667, 0.5687], ["Si", 0.8325, 0.4995, 0.5687], ["Si", 0.0005, 0.8341, 0.5685], ["Si", 0.0012, 0.3338, 0.5682], ["C", 0.1667, 0.5, 0.5543], ["C", 0.3333, 0.8333, 0.5543], ["C", 0.1667, 1.0, 0.5543], ["C", 0.3333, 0.3333, 0.5543], ["C", 0.5, 0.6667, 0.5543], ["C", 0.5, 0.1667, 0.5543], ["C", 0.6667, 0.5, 0.5543], ["C", 0.8333, 0.8333, 0.5543], ["C", 0.6667, 1.0, 0.5543], ["C", 0.8333, 0.3333, 0.5543], ["C", 0.0, 0.6667, 0.5543], ["C", 0.0, 0.1667, 0.5543], ["Si", 0.1667, 0.5, 0.511], ["Si", 0.3333, 0.8333, 0.511], ["Si", 0.1667, 1.0, 0.511], ["Si", 0.3333, 0.3333, 0.511], ["Si", 0.5, 0.6667, 0.511], ["Si", 0.5, 0.1667, 0.511], ["Si", 0.6667, 0.5, 0.511], ["Si", 0.8333, 0.8333, 0.511], ["Si", 0.6667, 1.0, 0.511], ["Si", 0.8333, 0.3333, 0.511], ["Si", 0.0, 0.6667, 0.511], ["Si", 0.0, 0.1667, 0.511], ["C", 0.1667, 0.6667, 0.4966], ["C", 0.3333, 0.0, 0.4966], ["C", 0.1667, 0.1667, 0.4966], ["C", 0.3333, 0.5, 0.4966], ["C", 0.5, 0.8333, 0.4966], ["C", 0.5, 0.3333, 0.4966], ["C", 0.6667, 0.6667, 0.4966], ["C", 0.8333, 0.0, 0.4966], ["C", 0.6667, 0.1667, 0.4966], ["C", 0.8333, 0.5, 0.4966], ["C", 0.0, 0.8333, 0.4966], ["C", 0.0, 0.3333, 0.4966], ["Si", 0.1667, 0.6667, 0.4535], ["Si", 0.3333, 0.0, 0.4535], ["Si", 0.1667, 0.1667, 0.4535], ["Si", 0.3333, 0.5, 0.4535], ["Si", 0.5, 0.8333, 0.4535], ["Si", 0.5, 0.3333, 0.4535], ["Si", 0.6667, 0.6667, 0.4535], ["Si", 0.8333, 0.0, 0.4535], ["Si", 0.6667, 0.1667, 0.4535], ["Si", 0.8333, 0.5, 0.4535], ["Si", 0.0, 0.8333, 0.4535], ["Si", 0.0, 0.3333, 0.4535], ["C", 1.0, 0.5, 0.4392], ["C", 0.1667, 0.8333, 0.4392], ["C", 0.0, 0.0, 0.4392], ["C", 0.1667, 0.3333, 0.4392], ["C", 0.3333, 0.6667, 0.4392], ["C", 0.3333, 0.1667, 0.4392], ["C", 0.5, 0.5, 0.4392], ["C", 0.6667, 0.8333, 0.4392], ["C", 0.5, 1.0, 0.4392], ["C", 0.6667, 0.3333, 0.4392], ["C", 0.8333, 0.6667, 0.4392], ["C", 0.8333, 0.1667, 0.4392], ["Si", 1.0, 0.5, 0.396], ["Si", 0.1667, 0.8333, 0.396], ["Si", 0.0, 0.0, 0.396], ["Si", 0.1667, 0.3333, 0.396], ["Si", 0.3333, 0.6667, 0.396], ["Si", 0.3333, 0.1667, 0.396], ["Si", 0.5, 0.5, 0.396], ["Si", 0.6667, 0.8333, 0.396], ["Si", 0.5, 1.0, 0.396], ["Si", 0.6667, 0.3333, 0.396], ["Si", 0.8333, 0.6667, 0.396], ["Si", 0.8333, 0.1667, 0.396], ["C", 0.1667, 0.6667, 0.3816], ["C", 0.3333, 0.0, 0.3816], ["C", 0.1667, 0.1667, 0.3816], ["C", 0.3333, 0.5, 0.3816], ["C", 0.5, 0.8333, 0.3816], ["C", 0.5, 0.3333, 0.3816], ["C", 0.6667, 0.6667, 0.3816], ["C", 0.8333, 0.0, 0.3816], ["C", 0.6667, 0.1667, 0.3816], ["C", 0.8333, 0.5, 0.3816], ["C", 0.0, 0.8333, 0.3816], ["C", 0.0, 0.3333, 0.3816], ["H", 0.1667, 0.6667, 0.3571], ["H", 0.3333, 0.0, 0.3571], ["H", 0.1667, 0.1667, 0.3571], ["H", 0.3333, 0.5, 0.3571], ["H", 0.5, 0.8333, 0.3571], ["H", 0.5, 0.3333, 0.3571], ["H", 0.6667, 0.6667, 0.3571], ["H", 0.8333, 0.0, 0.3571], ["H", 0.6667, 0.1667, 0.3571], ["H", 0.8333, 0.5, 0.3571], ["H", 0.0, 0.8333, 0.3571], ["H", 0.0, 0.3333, 0.3571], ["Si", 0.9975, 0.5007, 0.0002], ["Si", 0.1674, 0.8331, 0.9984], ["Si", 0.9978, 0.0005, 0.9993], ["Si", 0.1645, 0.3336, 0.9994], ["Si", 0.3316, 0.6696, 0.9996], ["Si", 0.331, 0.168, 0.9985], ["Si", 0.499, 0.5, 0.9993], ["Si", 0.664, 0.8323, 0.9998], ["Si", 0.5032, 0.0015, 0.0022], ["Si", 0.665, 0.3346, 0.9996], ["Si", 0.8303, 0.6677, 0.9993], ["Si", 0.8269, 0.1645, 0.0016], ["C", 0.1644, 0.6675, 0.0144], ["C", 0.3336, 0.0014, 0.0132], ["C", 0.1646, 0.1665, 0.0139], ["C", 0.3315, 0.5004, 0.0133], ["C", 0.4995, 0.8339, 0.0151], ["C", 0.4971, 0.3325, 0.014], ["C", 0.6641, 0.6662, 0.0144], ["C", 0.8322, 0.0002, 0.0144], ["C", 0.6657, 0.1693, 0.0155], ["C", 0.8311, 0.5015, 0.0142], ["C", 0.0, 0.8344, 0.013], ["C", 0.9969, 0.3315, 0.0138], ["Si", 0.1662, 0.6672, 0.0573], ["Si", 0.3331, 0.0003, 0.0571], ["Si", 0.1664, 0.1667, 0.0572], ["Si", 0.3332, 0.5001, 0.057], ["Si", 0.4999, 0.8331, 0.0578], ["Si", 0.4994, 0.3331, 0.0571], ["Si", 0.666, 0.6663, 0.0573], ["Si", 0.8334, 0.9999, 0.0575], ["Si", 0.6666, 0.1674, 0.0582], ["Si", 0.8328, 0.5006, 0.0573], ["Si", 0.0001, 0.8333, 0.0569], ["Si", 0.9997, 0.3329, 0.0574], ["C", 0.1667, 0.5, 0.0718], ["C", 0.3333, 0.8333, 0.0718], ["C", 0.1667, 1.0, 0.0718], ["C", 0.3333, 0.3333, 0.0718], ["C", 0.5, 0.6667, 0.0718], ["C", 0.5, 0.1667, 0.0718], ["C", 0.6667, 0.5, 0.0718], ["C", 0.8333, 0.8333, 0.0718], ["C", 0.6667, 1.0, 0.0718], ["C", 0.8333, 0.3333, 0.0718], ["C", 0.0, 0.6667, 0.0718], ["C", 0.0, 0.1667, 0.0718], ["Si", 0.1667, 0.5, 0.115], ["Si", 0.3333, 0.8333, 0.115], ["Si", 0.1667, 1.0, 0.115], ["Si", 0.3333, 0.3333, 0.115], ["Si", 0.5, 0.6667, 0.115], ["Si", 0.5, 0.1667, 0.115], ["Si", 0.6667, 0.5, 0.115], ["Si", 0.8333, 0.8333, 0.115], ["Si", 0.6667, 1.0, 0.115], ["Si", 0.8333, 0.3333, 0.115], ["Si", 0.0, 0.6667, 0.115], ["Si", 0.0, 0.1667, 0.115], ["C", 0.1667, 0.6667, 0.1294], ["C", 0.3333, 0.0, 0.1294], ["C", 0.1667, 0.1667, 0.1294], ["C", 0.3333, 0.5, 0.1294], ["C", 0.5, 0.8333, 0.1294], ["C", 0.5, 0.3333, 0.1294], ["C", 0.6667, 0.6667, 0.1294], ["C", 0.8333, 0.0, 0.1294], ["C", 0.6667, 0.1667, 0.1294], ["C", 0.8333, 0.5, 0.1294], ["C", 0.0, 0.8333, 0.1294], ["C", 0.0, 0.3333, 0.1294], ["Si", 0.1667, 0.6667, 0.1726], ["Si", 0.3333, 0.0, 0.1726], ["Si", 0.1667, 0.1667, 0.1726], ["Si", 0.3333, 0.5, 0.1726], ["Si", 0.5, 0.8333, 0.1726], ["Si", 0.5, 0.3333, 0.1726], ["Si", 0.6667, 0.6667, 0.1726], ["Si", 0.8333, 0.0, 0.1726], ["Si", 0.6667, 0.1667, 0.1726], ["Si", 0.8333, 0.5, 0.1726], ["Si", 0.0, 0.8333, 0.1726], ["Si", 0.0, 0.3333, 0.1726], ["C", 1.0, 0.5, 0.1868], ["C", 0.1667, 0.8333, 0.1868], ["C", 0.0, 0.0, 0.1868], ["C", 0.1667, 0.3333, 0.1868], ["C", 0.3333, 0.6667, 0.1868], ["C", 0.3333, 0.1667, 0.1868], ["C", 0.5, 0.5, 0.1868], ["C", 0.6667, 0.8333, 0.1868], ["C", 0.5, 1.0, 0.1868], ["C", 0.6667, 0.3333, 0.1868], ["C", 0.8333, 0.6667, 0.1868], ["C", 0.8333, 0.1667, 0.1868], ["Si", 1.0, 0.5, 0.2301], ["Si", 0.1667, 0.8333, 0.2301], ["Si", 0.0, 0.0, 0.2301], ["Si", 0.1667, 0.3333, 0.2301], ["Si", 0.3333, 0.6667, 0.2301], ["Si", 0.3333, 0.1667, 0.2301], ["Si", 0.5, 0.5, 0.2301], ["Si", 0.6667, 0.8333, 0.2301], ["Si", 0.5, 1.0, 0.2301], ["Si", 0.6667, 0.3333, 0.2301], ["Si", 0.8333, 0.6667, 0.2301], ["Si", 0.8333, 0.1667, 0.2301], ["C", 0.1667, 0.6667, 0.2445], ["C", 0.3333, 0.0, 0.2445], ["C", 0.1667, 0.1667, 0.2445], ["C", 0.3333, 0.5, 0.2445], ["C", 0.5, 0.8333, 0.2445], ["C", 0.5, 0.3333, 0.2445], ["C", 0.6667, 0.6667, 0.2445], ["C", 0.8333, 0.0, 0.2445], ["C", 0.6667, 0.1667, 0.2445], ["C", 0.8333, 0.5, 0.2445], ["C", 0.0, 0.8333, 0.2445], ["C", 0.0, 0.3333, 0.2445], ["H", 0.1667, 0.6667, 0.2689], ["H", 0.3333, 0.0, 0.2689], ["H", 0.1667, 0.1667, 0.2689], ["H", 0.3333, 0.5, 0.2689], ["H", 0.5, 0.8333, 0.2689], ["H", 0.5, 0.3333, 0.2689], ["H", 0.6667, 0.6667, 0.2689], ["H", 0.8333, 0.0, 0.2689], ["H", 0.6667, 0.1667, 0.2689], ["H", 0.8333, 0.5, 0.2689], ["H", 0.0, 0.8333, 0.2689], ["H", 0.0, 0.3333, 0.2689], ["O", 0.0716, 0.2732, 0.7712], ["Sc", 0.1678, 0.9889, 0.9315], ["O", 0.1604, 0.3256, 0.9616], ["O", 0.8275, 0.5598, 0.72], ["O", 0.74, 0.2304, 0.809], ["Sc", 0.1506, 0.4728, 0.742], ["O", 0.4349, 0.1859, 0.8528], ["O", 0.1824, 0.8462, 0.9608], ["O", 0.6697, 0.8208, 0.6643], ["Sc", 0.1382, 0.3328, 0.8701], ["O", 0.6929, 0.5282, 0.8483], ["O", 0.195, 0.1519, 0.7169], ["Sc", 0.0196, 0.6703, 0.6923], ["O", 0.3207, 0.6382, 0.7719], ["B", 0.6992, 0.5614, 0.7205], ["O", 0.1562, 0.1781, 0.9071], ["O", 0.5923, 0.9594, 0.7707], ["B", 0.3353, 0.6313, 0.9023], ["Sc", 0.3611, 0.8352, 0.9325], ["O", 0.2153, 0.1066, 0.7815], ["O", 0.3216, 0.4767, 0.7166], ["O", 0.0454, 0.821, 0.7813], ["Sc", 0.8479, 0.838, 0.6888], ["O", 0.6907, 0.6536, 0.9041], ["Sc", 0.2503, 0.005, 0.6959], ["O", 0.7872, 0.8372, 0.8498], ["O", 0.1709, 0.3182, 0.6632], ["Sc", 0.6839, 0.4923, 0.9351], ["O", 0.9997, 0.4805, 0.7745], ["Sc", 0.5837, 0.0257, 0.8108], ["O", 0.326, 0.495, 0.8984], ["O", 0.6516, 0.107, 0.9184], ["Sc", 0.0107, 0.5002, 0.9206], ["O", 0.8602, 0.9141, 0.779], ["Sc", 0.2098, 0.2841, 0.8028], ["O", 0.9977, 0.01, 0.6626], ["O", 0.532, 0.6901, 0.8468], ["Sc", 0.8493, 0.7671, 0.8084], ["O", 0.1299, 0.6474, 0.7272], ["O", 0.3784, 0.98, 0.7975], ["O", 0.1702, 0.835, 0.6637], ["Sc", 0.5781, 0.4845, 0.7739], ["O", 0.6438, 0.3074, 0.6641], ["B", 0.5412, 0.1803, 0.6788], ["O", 0.5694, 0.4407, 0.7289], ["Sc", 0.8004, 0.8278, 0.9328], ["O", 0.9567, 0.1516, 0.854], ["Sc", 0.0374, 0.983, 0.7511], ["Sc", 0.6436, 0.3312, 0.832], ["Sc", 0.9877, 0.9925, 0.8698], ["O", 0.7998, 0.1497, 0.9628], ["O", 0.5002, 0.4886, 0.9617], ["O", 0.5303, 0.0118, 0.9639], ["Sc", 0.3779, 0.3374, 0.6967], ["O", 0.8189, 0.671, 0.9619], ["O", 0.9885, 0.8583, 0.9046], ["B", 0.9473, 0.346, 0.6789], ["O", 0.6714, 0.8388, 0.9631], ["O", 0.4748, 0.1843, 0.7051], ["Sc", 0.1846, 0.9434, 0.8138], ["O", 0.3154, 0.1689, 0.9607], ["O", 0.5114, 0.8118, 0.7217], ["O", 0.501, 0.0448, 0.6649], ["O", 0.9935, 0.0012, 0.961], ["O", 0.334, 0.6874, 0.9634], ["Sc", 0.7838, 0.1261, 0.8788], ["Sc", 0.3852, 0.8325, 0.7504], ["O", 0.6819, 0.2347, 0.8674], ["Sc", 0.3987, 0.1301, 0.7632], ["O", 0.9814, 0.3126, 0.9027], ["O", 0.8485, 0.0076, 0.9066], ["O", 0.8577, 0.6784, 0.663], ["O", 0.8816, 0.9964, 0.7205], ["O", 0.9932, 0.3408, 0.7073], ["B", 0.421, 0.6, 0.7791], ["O", 0.0294, 0.8496, 0.714], ["B", 0.6487, 0.8234, 0.8489], ["O", 0.5698, 0.6828, 0.7768], ["B", 0.6627, 0.0934, 0.9484], ["O", 0.1865, 0.1062, 0.842], ["O", 0.8689, 0.2108, 0.6639], ["Sc", 0.9549, 0.3202, 0.8007], ["O", 0.5027, 0.3563, 0.9075], ["Sc", 0.859, 0.6731, 0.877], ["O", 0.3352, 0.6697, 0.6636], ["O", 0.3095, 0.9576, 0.7362], ["B", 0.3254, 0.2141, 0.8499], ["Sc", 0.9637, 0.6275, 0.7588], ["O", 0.32, 0.1674, 0.6617], ["O", 0.4941, 0.4974, 0.6645], ["Sc", 0.3361, 0.346, 0.934], ["Sc", 0.9914, 0.1721, 0.9339], ["O", 0.3776, 0.4571, 0.786], ["O", 0.7836, 0.5835, 0.7851], ["O", 0.523, 0.295, 0.792], ["O", 0.2081, 0.6386, 0.9044], ["Sc", 0.5249, 0.5352, 0.8727], ["O", 0.4594, 0.7568, 0.9057], ["O", 0.1286, 0.3935, 0.8282], ["O", 0.3339, 0.9938, 0.9092], ["O", 0.0075, 0.8171, 0.842], ["Sc", 0.693, 0.8689, 0.749], ["Sc", 0.4713, 0.6587, 0.6919], ["O", 0.6926, 0.6881, 0.7174], ["O", 0.8531, 0.5256, 0.9051], ["O", 0.3434, 0.3504, 0.8501], ["O", 0.6414, 0.9502, 0.848], ["Sc", 0.5148, 0.1757, 0.8967], ["Sc", 0.0343, 0.1712, 0.6948], ["O", 0.9948, 0.4951, 0.9637], ["O", 0.9839, 0.4766, 0.6639], ["O", 0.6646, 0.3328, 0.9626]]}, "structure_after_r2scan": {"lattice_angstrom": [[9.228, 5.328, 0.0], [-9.228, 5.328, 0.0], [0.0, 0.0, 43.773]], "sites_fractional": [["Si", 0.9984, 0.4951, 0.6249], ["Si", 0.1681, 0.8338, 0.626], ["Si", 0.0021, 0.0029, 0.625], ["Si", 0.1711, 0.3323, 0.6262], ["Si", 0.3333, 0.6664, 0.6272], ["Si", 0.3299, 0.1662, 0.625], ["Si", 0.5003, 0.4994, 0.6268], ["Si", 0.6667, 0.8319, 0.6273], ["Si", 0.5011, 0.0061, 0.6271], ["Si", 0.6626, 0.3292, 0.6263], ["Si", 0.8369, 0.6674, 0.626], ["Si", 0.8388, 0.1726, 0.6257], ["C", 0.1648, 0.6647, 0.6125], ["C", 0.3338, 0.0001, 0.6117], ["C", 0.1663, 0.1665, 0.6103], ["C", 0.3351, 0.501, 0.612], ["C", 0.5008, 0.8367, 0.6135], ["C", 0.4995, 0.333, 0.6118], ["C", 0.6682, 0.6661, 0.6123], ["C", 0.8327, 0.0016, 0.6127], ["C", 0.6695, 0.1676, 0.612], ["C", 0.8315, 0.497, 0.6127], ["C", 0.0019, 0.835, 0.6115], ["C", 0.0044, 0.3343, 0.6111], ["Si", 0.1663, 0.666, 0.5688], ["Si", 0.3332, 0.9997, 0.5686], ["Si", 0.1666, 0.1666, 0.568], ["Si", 0.3336, 0.5, 0.5689], ["Si", 0.5003, 0.8342, 0.5694], ["Si", 0.4999, 0.3335, 0.5687], ["Si", 0.6667, 0.6663, 0.569], ["Si", 0.8327, 0.0002, 0.5689], ["Si", 0.667, 0.1664, 0.5687], ["Si", 0.8324, 0.4991, 0.5688], ["Si", 0.0005, 0.8339, 0.5685], ["Si", 0.0012, 0.3335, 0.5682], ["C", 0.1667, 0.5, 0.5543], ["C", 0.3333, 0.8333, 0.5543], ["C", 0.1667, 1.0, 0.5543], ["C", 0.3333, 0.3333, 0.5543], ["C", 0.5, 0.6667, 0.5543], ["C", 0.5, 0.1667, 0.5543], ["C", 0.6667, 0.5, 0.5543], ["C", 0.8333, 0.8333, 0.5543], ["C", 0.6667, 1.0, 0.5543], ["C", 0.8333, 0.3333, 0.5543], ["C", 0.0, 0.6667, 0.5543], ["C", 0.0, 0.1667, 0.5543], ["Si", 0.1667, 0.5, 0.511], ["Si", 0.3333, 0.8333, 0.511], ["Si", 0.1667, 1.0, 0.511], ["Si", 0.3333, 0.3333, 0.511], ["Si", 0.5, 0.6667, 0.511], ["Si", 0.5, 0.1667, 0.511], ["Si", 0.6667, 0.5, 0.511], ["Si", 0.8333, 0.8333, 0.511], ["Si", 0.6667, 1.0, 0.511], ["Si", 0.8333, 0.3333, 0.511], ["Si", 0.0, 0.6667, 0.511], ["Si", 0.0, 0.1667, 0.511], ["C", 0.1667, 0.6667, 0.4966], ["C", 0.3333, 0.0, 0.4966], ["C", 0.1667, 0.1667, 0.4966], ["C", 0.3333, 0.5, 0.4966], ["C", 0.5, 0.8333, 0.4966], ["C", 0.5, 0.3333, 0.4966], ["C", 0.6667, 0.6667, 0.4966], ["C", 0.8333, 0.0, 0.4966], ["C", 0.6667, 0.1667, 0.4966], ["C", 0.8333, 0.5, 0.4966], ["C", 0.0, 0.8333, 0.4966], ["C", 0.0, 0.3333, 0.4966], ["Si", 0.1667, 0.6667, 0.4535], ["Si", 0.3333, 0.0, 0.4535], ["Si", 0.1667, 0.1667, 0.4535], ["Si", 0.3333, 0.5, 0.4535], ["Si", 0.5, 0.8333, 0.4535], ["Si", 0.5, 0.3333, 0.4535], ["Si", 0.6667, 0.6667, 0.4535], ["Si", 0.8333, 0.0, 0.4535], ["Si", 0.6667, 0.1667, 0.4535], ["Si", 0.8333, 0.5, 0.4535], ["Si", 0.0, 0.8333, 0.4535], ["Si", 0.0, 0.3333, 0.4535], ["C", 1.0, 0.5, 0.4392], ["C", 0.1667, 0.8333, 0.4392], ["C", 0.0, 0.0, 0.4392], ["C", 0.1667, 0.3333, 0.4392], ["C", 0.3333, 0.6667, 0.4392], ["C", 0.3333, 0.1667, 0.4392], ["C", 0.5, 0.5, 0.4392], ["C", 0.6667, 0.8333, 0.4392], ["C", 0.5, 1.0, 0.4392], ["C", 0.6667, 0.3333, 0.4392], ["C", 0.8333, 0.6667, 0.4392], ["C", 0.8333, 0.1667, 0.4392], ["Si", 1.0, 0.5, 0.396], ["Si", 0.1667, 0.8333, 0.396], ["Si", 0.0, 0.0, 0.396], ["Si", 0.1667, 0.3333, 0.396], ["Si", 0.3333, 0.6667, 0.396], ["Si", 0.3333, 0.1667, 0.396], ["Si", 0.5, 0.5, 0.396], ["Si", 0.6667, 0.8333, 0.396], ["Si", 0.5, 1.0, 0.396], ["Si", 0.6667, 0.3333, 0.396], ["Si", 0.8333, 0.6667, 0.396], ["Si", 0.8333, 0.1667, 0.396], ["C", 0.1667, 0.6667, 0.3816], ["C", 0.3333, 0.0, 0.3816], ["C", 0.1667, 0.1667, 0.3816], ["C", 0.3333, 0.5, 0.3816], ["C", 0.5, 0.8333, 0.3816], ["C", 0.5, 0.3333, 0.3816], ["C", 0.6667, 0.6667, 0.3816], ["C", 0.8333, 0.0, 0.3816], ["C", 0.6667, 0.1667, 0.3816], ["C", 0.8333, 0.5, 0.3816], ["C", 0.0, 0.8333, 0.3816], ["C", 0.0, 0.3333, 0.3816], ["H", 0.1667, 0.6667, 0.3571], ["H", 0.3333, 0.0, 0.3571], ["H", 0.1667, 0.1667, 0.3571], ["H", 0.3333, 0.5, 0.3571], ["H", 0.5, 0.8333, 0.3571], ["H", 0.5, 0.3333, 0.3571], ["H", 0.6667, 0.6667, 0.3571], ["H", 0.8333, 0.0, 0.3571], ["H", 0.6667, 0.1667, 0.3571], ["H", 0.8333, 0.5, 0.3571], ["H", 0.0, 0.8333, 0.3571], ["H", 0.0, 0.3333, 0.3571], ["Si", 0.9983, 0.4994, 0.0002], ["Si", 0.168, 0.8315, 0.9986], ["Si", 0.9984, 0.999, 0.9996], ["Si", 0.1654, 0.3326, 0.9995], ["Si", 0.3323, 0.6684, 0.9998], ["Si", 0.3314, 0.1666, 0.9988], ["Si", 0.4998, 0.4988, 0.9994], ["Si", 0.6647, 0.8313, 0.9999], ["Si", 0.5039, 0.0003, 0.0022], ["Si", 0.6656, 0.3328, 0.9996], ["Si", 0.831, 0.6664, 0.9996], ["Si", 0.8278, 0.1635, 0.0018], ["C", 0.1649, 0.666, 0.0144], ["C", 0.3344, 0.0003, 0.0131], ["C", 0.1651, 0.1655, 0.0139], ["C", 0.3324, 0.4996, 0.0132], ["C", 0.5001, 0.8328, 0.0151], ["C", 0.498, 0.3314, 0.0139], ["C", 0.6648, 0.6652, 0.0143], ["C", 0.8328, 0.9992, 0.0144], ["C", 0.6663, 0.1681, 0.0155], ["C", 0.8318, 0.5003, 0.0141], ["C", 0.0006, 0.8331, 0.013], ["C", 0.9978, 0.3307, 0.0137], ["Si", 0.1662, 0.6668, 0.0573], ["Si", 0.3333, 0.0001, 0.0571], ["Si", 0.1664, 0.1664, 0.0572], ["Si", 0.3332, 0.4998, 0.0569], ["Si", 0.5, 0.8328, 0.0577], ["Si", 0.4995, 0.3328, 0.0571], ["Si", 0.6659, 0.666, 0.0573], ["Si", 0.8335, 0.9997, 0.0575], ["Si", 0.6667, 0.1672, 0.0581], ["Si", 0.8329, 0.5003, 0.0572], ["Si", 0.0002, 0.833, 0.0569], ["Si", 0.9997, 0.3326, 0.0573], ["C", 0.1667, 0.5, 0.0718], ["C", 0.3333, 0.8333, 0.0718], ["C", 0.1667, 1.0, 0.0718], ["C", 0.3333, 0.3333, 0.0718], ["C", 0.5, 0.6667, 0.0718], ["C", 0.5, 0.1667, 0.0718], ["C", 0.6667, 0.5, 0.0718], ["C", 0.8333, 0.8333, 0.0718], ["C", 0.6667, 1.0, 0.0718], ["C", 0.8333, 0.3333, 0.0718], ["C", 0.0, 0.6667, 0.0718], ["C", 0.0, 0.1667, 0.0718], ["Si", 0.1667, 0.5, 0.115], ["Si", 0.3333, 0.8333, 0.115], ["Si", 0.1667, 1.0, 0.115], ["Si", 0.3333, 0.3333, 0.115], ["Si", 0.5, 0.6667, 0.115], ["Si", 0.5, 0.1667, 0.115], ["Si", 0.6667, 0.5, 0.115], ["Si", 0.8333, 0.8333, 0.115], ["Si", 0.6667, 1.0, 0.115], ["Si", 0.8333, 0.3333, 0.115], ["Si", 0.0, 0.6667, 0.115], ["Si", 0.0, 0.1667, 0.115], ["C", 0.1667, 0.6667, 0.1294], ["C", 0.3333, 0.0, 0.1294], ["C", 0.1667, 0.1667, 0.1294], ["C", 0.3333, 0.5, 0.1294], ["C", 0.5, 0.8333, 0.1294], ["C", 0.5, 0.3333, 0.1294], ["C", 0.6667, 0.6667, 0.1294], ["C", 0.8333, 0.0, 0.1294], ["C", 0.6667, 0.1667, 0.1294], ["C", 0.8333, 0.5, 0.1294], ["C", 0.0, 0.8333, 0.1294], ["C", 0.0, 0.3333, 0.1294], ["Si", 0.1667, 0.6667, 0.1726], ["Si", 0.3333, 0.0, 0.1726], ["Si", 0.1667, 0.1667, 0.1726], ["Si", 0.3333, 0.5, 0.1726], ["Si", 0.5, 0.8333, 0.1726], ["Si", 0.5, 0.3333, 0.1726], ["Si", 0.6667, 0.6667, 0.1726], ["Si", 0.8333, 0.0, 0.1726], ["Si", 0.6667, 0.1667, 0.1726], ["Si", 0.8333, 0.5, 0.1726], ["Si", 0.0, 0.8333, 0.1726], ["Si", 0.0, 0.3333, 0.1726], ["C", 1.0, 0.5, 0.1868], ["C", 0.1667, 0.8333, 0.1868], ["C", 0.0, 0.0, 0.1868], ["C", 0.1667, 0.3333, 0.1868], ["C", 0.3333, 0.6667, 0.1868], ["C", 0.3333, 0.1667, 0.1868], ["C", 0.5, 0.5, 0.1868], ["C", 0.6667, 0.8333, 0.1868], ["C", 0.5, 1.0, 0.1868], ["C", 0.6667, 0.3333, 0.1868], ["C", 0.8333, 0.6667, 0.1868], ["C", 0.8333, 0.1667, 0.1868], ["Si", 1.0, 0.5, 0.2301], ["Si", 0.1667, 0.8333, 0.2301], ["Si", 0.0, 0.0, 0.2301], ["Si", 0.1667, 0.3333, 0.2301], ["Si", 0.3333, 0.6667, 0.2301], ["Si", 0.3333, 0.1667, 0.2301], ["Si", 0.5, 0.5, 0.2301], ["Si", 0.6667, 0.8333, 0.2301], ["Si", 0.5, 1.0, 0.2301], ["Si", 0.6667, 0.3333, 0.2301], ["Si", 0.8333, 0.6667, 0.2301], ["Si", 0.8333, 0.1667, 0.2301], ["C", 0.1667, 0.6667, 0.2445], ["C", 0.3333, 0.0, 0.2445], ["C", 0.1667, 0.1667, 0.2445], ["C", 0.3333, 0.5, 0.2445], ["C", 0.5, 0.8333, 0.2445], ["C", 0.5, 0.3333, 0.2445], ["C", 0.6667, 0.6667, 0.2445], ["C", 0.8333, 0.0, 0.2445], ["C", 0.6667, 0.1667, 0.2445], ["C", 0.8333, 0.5, 0.2445], ["C", 0.0, 0.8333, 0.2445], ["C", 0.0, 0.3333, 0.2445], ["H", 0.1667, 0.6667, 0.2689], ["H", 0.3333, 0.0, 0.2689], ["H", 0.1667, 0.1667, 0.2689], ["H", 0.3333, 0.5, 0.2689], ["H", 0.5, 0.8333, 0.2689], ["H", 0.5, 0.3333, 0.2689], ["H", 0.6667, 0.6667, 0.2689], ["H", 0.8333, 0.0, 0.2689], ["H", 0.6667, 0.1667, 0.2689], ["H", 0.8333, 0.5, 0.2689], ["H", 0.0, 0.8333, 0.2689], ["H", 0.0, 0.3333, 0.2689], ["O", 0.0773, 0.2641, 0.7714], ["Sc", 0.1701, 0.9853, 0.9321], ["O", 0.1623, 0.3234, 0.9614], ["O", 0.8313, 0.5567, 0.7204], ["O", 0.7446, 0.2222, 0.8097], ["Sc", 0.1536, 0.4672, 0.7419], ["O", 0.4409, 0.178, 0.8527], ["O", 0.1829, 0.8431, 0.9609], ["O", 0.6705, 0.8184, 0.6645], ["Sc", 0.1431, 0.3283, 0.8706], ["O", 0.6956, 0.5221, 0.8484], ["O", 0.1982, 0.1475, 0.717], ["Sc", 0.0206, 0.6653, 0.6922], ["O", 0.3256, 0.6317, 0.772], ["B", 0.7035, 0.5588, 0.7204], ["O", 0.1572, 0.1736, 0.9069], ["O", 0.5986, 0.9531, 0.7716], ["B", 0.3385, 0.6277, 0.9022], ["Sc", 0.3653, 0.8328, 0.933], ["O", 0.2183, 0.0974, 0.7817], ["O", 0.3246, 0.472, 0.7166], ["O", 0.0478, 0.8121, 0.7811], ["Sc", 0.8497, 0.8356, 0.6885], ["O", 0.6927, 0.6497, 0.904], ["Sc", 0.2528, 0.0004, 0.6956], ["O", 0.7933, 0.833, 0.85], ["O", 0.1695, 0.316, 0.6632], ["Sc", 0.687, 0.4898, 0.9355], ["O", 0.0054, 0.4723, 0.7753], ["Sc", 0.5859, 0.0189, 0.8114], ["O", 0.3302, 0.4916, 0.8983], ["O", 0.6543, 0.1008, 0.9182], ["Sc", 0.0133, 0.496, 0.9208], ["O", 0.8648, 0.9057, 0.779], ["Sc", 0.2171, 0.2782, 0.8031], ["O", 0.9991, 0.0073, 0.6627], ["O", 0.5379, 0.6852, 0.8471], ["Sc", 0.8525, 0.7589, 0.8086], ["O", 0.1282, 0.6379, 0.7274], ["O", 0.3808, 0.9685, 0.7965], ["O", 0.1701, 0.8313, 0.6637], ["Sc", 0.583, 0.4777, 0.7738], ["O", 0.643, 0.3047, 0.6641], ["B", 0.5423, 0.177, 0.6786], ["O", 0.5735, 0.4377, 0.7287], ["Sc", 0.8008, 0.8242, 0.9333], ["O", 0.9615, 0.1472, 0.854], ["Sc", 0.0415, 0.9777, 0.7509], ["Sc", 0.6495, 0.3267, 0.832], ["Sc", 0.9928, 0.989, 0.8703], ["O", 0.8021, 0.1479, 0.9627], ["O", 0.5016, 0.4862, 0.9617], ["O", 0.5322, 0.0098, 0.9639], ["Sc", 0.3837, 0.3349, 0.6967], ["O", 0.8198, 0.6688, 0.962], ["O", 0.9905, 0.854, 0.9048], ["B", 0.9481, 0.3414, 0.6788], ["O", 0.6725, 0.8376, 0.9631], ["O", 0.4778, 0.1802, 0.7053], ["Sc", 0.1872, 0.9324, 0.8136], ["O", 0.3161, 0.1667, 0.9609], ["O", 0.515, 0.8063, 0.7225], ["O", 0.5008, 0.0417, 0.6648], ["O", 0.9943, 0.9982, 0.961], ["O", 0.3354, 0.6853, 0.9635], ["Sc", 0.7885, 0.1227, 0.8788], ["Sc", 0.3911, 0.8293, 0.7518], ["O", 0.6902, 0.236, 0.8681], ["Sc", 0.401, 0.1228, 0.7629], ["O", 0.985, 0.3084, 0.9026], ["O", 0.8524, 0.0044, 0.9065], ["O", 0.8587, 0.6756, 0.6632], ["O", 0.8854, 0.9927, 0.7208], ["O", 0.9937, 0.3356, 0.7073], ["B", 0.4261, 0.5935, 0.7788], ["O", 0.0326, 0.8464, 0.7137], ["B", 0.6546, 0.8185, 0.8491], ["O", 0.5749, 0.6762, 0.7769], ["B", 0.665, 0.0896, 0.9485], ["O", 0.1912, 0.0951, 0.8424], ["O", 0.8672, 0.207, 0.6639], ["Sc", 0.9595, 0.3089, 0.8007], ["O", 0.5055, 0.3525, 0.9075], ["Sc", 0.8626, 0.6692, 0.8772], ["O", 0.3358, 0.6674, 0.6638], ["O", 0.3134, 0.9508, 0.7357], ["B", 0.3294, 0.2041, 0.8501], ["Sc", 0.9662, 0.6176, 0.7593], ["O", 0.3217, 0.1656, 0.662], ["O", 0.4948, 0.4955, 0.6645], ["Sc", 0.3386, 0.3424, 0.9344], ["Sc", 0.9928, 0.1684, 0.9344], ["O", 0.3826, 0.4501, 0.7856], ["O", 0.7869, 0.5732, 0.7861], ["O", 0.5264, 0.2868, 0.7917], ["O", 0.2105, 0.6329, 0.9042], ["Sc", 0.5282, 0.5283, 0.8729], ["O", 0.4619, 0.7537, 0.9056], ["O", 0.134, 0.3859, 0.8281], ["O", 0.3389, 0.993, 0.9101], ["O", 0.0108, 0.8073, 0.8419], ["Sc", 0.6978, 0.8639, 0.7491], ["Sc", 0.4733, 0.6566, 0.6916], ["O", 0.6974, 0.6853, 0.7176], ["O", 0.856, 0.5223, 0.9055], ["O", 0.3464, 0.3401, 0.8505], ["O", 0.6471, 0.9454, 0.8484], ["Sc", 0.5201, 0.1733, 0.8971], ["Sc", 0.0379, 0.1682, 0.6946], ["O", 0.9956, 0.4924, 0.9636], ["O", 0.9844, 0.4728, 0.6641], ["O", 0.6659, 0.3295, 0.9625]]}, "definitions": "The barrier for holes is the channel's valence edge less the insulator's, and that for electrons is the insulator's conduction edge less the channel's. By our own rule, the glass's valence edge passes over one filled level for every 20 anions, which in oxides usually puts it 0.2 to 0.7 eV under the highest, and with nitrogen can put it further. Its conduction edge passes over up to as many empty levels that are spread over fewer than ten atoms.", "run_times": ["r²SCAN and HSE06 on the channel's crystal (8 atoms): 8 s on 16 vCPUs (Intel Xeon).", "melt, quench and vibrations of the glass with PET-MAD, 6 runs (110 atoms): 2,205 to 3,128 s each on 4 vCPUs (AMD EPYC).", "r²SCAN relaxation of the glass in the DFT code, 6 runs (110 atoms): 104 to 653 s each on 16 vCPUs (AMD EPYC, Intel Xeon).", "levels of the glass in the DFT code, once with HSE06 and twice with dielectric-dependent PBE0, 6 runs (110 atoms): 317 to 787 s each on 16 vCPUs (AMD EPYC, Intel Xeon).", "melt and quench of the insulator on the channel with PET-MAD, 10 runs (280 atoms): 692 to 1,556 s each on 16 vCPUs (AMD EPYC, Intel Xeon).", "r²SCAN relaxation of the stack in the DFT code, 10 runs (376 atoms): 175 to 470 s each on 16 vCPUs (Intel Xeon)."]}